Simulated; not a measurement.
{"formula": "LaCeS2F2", "space_group": "P4mm", "property": "electric field gradients and quadrupole couplings", "method": {"name": "r²SCAN", "program": "dft", "known_error": "In our tests on 74 crystals, none a known magnet or with a U, 83 quadrupole couplings lay typically 10% from the measured ones, but small ones can be far off, and in four salts with nearly degenerate d orbitals Fe's Mössbauer splittings were mostly 1.6 to 3 times too large."}, "notes": ["The gradients are for atoms at rest. Vzz is the tensor's principal value of largest size. A coupling is the size of eQVzz/h, for the isotope's tabulated quadrupole moment Q (Stone, IAEA, INDC(NDS)-0833, 2021). A site's number counts its element's sites in the structure's order.", "Spin–orbit coupling is left out, which can move the gradients at and beside Ce. In our tests it moved some heavy elements' by next to nothing, and Bi's in Bi₂Se₃ by over half.", "The gradients are those of the magnetic state, whose order, uneven filling of the orbitals or slight distortion can give a site a gradient or an asymmetry that the structure's symmetry forbids. Where it makes a site's atoms differ, the largest is given. An NQR line leaves out the hyperfine field of that order, which would split it.", "The remaining notes are on the crystal's structure and ground state.", "r²SCAN leaves the 4f electron of trivalent Ce at the Fermi level, which can make an insulator a metal. A partly filled 4f shell has several states in r²SCAN, and a calculation can end in one that is up to 0.1 eV per atom above the lowest.", "Beside the open 4f shell of trivalent Ce, Eu or Yb, the gap in r²SCAN usually opens at the 4f levels, and was 4 to 8 times too narrow in our tests on five oxides.", "r²SCAN can choose the wrong magnetic order, or give one to a crystal that really has none."], "caution": "The crystal's structure or ground state is in some doubt; see the notes after the results.", "structure": {"cell": {"a": 4.025, "c": 6.966}, "sites": [["La", "1a", 0, 0, 0], ["Ce", "1b", 0.5, 0.5, 0.4602], ["S", "1a", 0, 0, 0.5758], ["S", "1b", 0.5, 0.5, 0.8775], ["F", "2c", 0.5, 0, 0.2296]], "relaxed_in": "r²SCAN", "starting_structure": "a calculated one from the Open Quantum Materials Database"}, "values": {"sites": {"La": {"Vzz_1e21_V_per_m2": 1.57, "asymmetry": 0.4, "Vzz_axis": "along c", "isotope": "139La", "quadrupole_coupling_size_MHz": 7.82, "highest_NQR_line_MHz": 1.65}, "Ce": {"Vzz_1e21_V_per_m2": null}, "S1": {"Vzz_1e21_V_per_m2": -2.59, "asymmetry": 0.04, "isotope": "33S", "quadrupole_coupling_size_MHz": 4.35, "highest_NQR_line_MHz": 2.18}, "S2": {"Vzz_1e21_V_per_m2": -2.17, "asymmetry": 0.08, "isotope": "33S", "quadrupole_coupling_size_MHz": 3.64, "highest_NQR_line_MHz": 1.82}, "F": {"Vzz_1e21_V_per_m2": 1.09, "asymmetry": 0.37}}}, "ground_state": {"method": "r²SCAN", "program": "dft", "energy_above_hull_meV_per_atom": 1, "magnetic_order": "ferromagnetic", "kind_of_order_is_decided_in_this_method": false}, "notes_on_the_results": {"notes": ["In 10²¹ V/m², Vzz comes out as +2.65 (asymmetry 0.17) at Ce. That isn't given as a value, since the f shell may be partly filled, and this calculation can't be relied on for which of its orbitals are filled.", "The remaining notes are on the crystal's structure and ground state.", "The magnetic order is undecided, since the lowest states are too close to rank with confidence.", "The gap depends on the order: in r²SCAN and on the same k-points, another state, with opposed spins and no net moment, has a gap that is 0.05 eV wider."]}, "run_times": {"this_property": ["r²SCAN single point with electric field gradients (6 atoms, 392 k-points, spin-polarised): 55 s on 4 vCPUs (AMD EPYC)."]}}